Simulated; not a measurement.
{"guest": "Pt", "face": "tetragonal MoSi₂(112)", "about": "Pt in place of Mo, from the face inwards. That bears on whether it gathers at the face of a growing film of MoSi2, or is buried in it. The face was cut from the crystal with a = 3.22, c = 7.87 Å, with Si outermost. Its outer atoms shift off their symmetric places, in patterns that lie within 0.02 eV a cell of one another.", "method": "Plane-wave PAW DFT in VASP 6.6.1, with its usual datasets at 450 eV. rev-vdW-DF2 made the structures, from the proposals of the learned potential PET-MAD. RPBE, BEEF-vdW and r²SCAN+rVV10 are single points on those, with all lengths scaled to each one's own lattice. The face is an ideal one, in a small cell with no other defect, and energies are electronic unless they say otherwise. The slab is Mo20Si48, 10.3 Å thick with its lowest 20 atoms held, in a cell of 0.83 nm² by 24 Å. Its k-mesh is 3×2 shifted for structures and 4×4 shifted for energies, which are extrapolated from a Gaussian smearing of 0.2 eV, and have a dipole correction. The slab's runs have no spin, and each state was tested for a magnet from one start in rev-vdW-DF2. As the clean slab relaxed, an atom moved by 0.34 Å from the ideal cut. Against rev-vdW-DF2's, lengths are +0.5% in RPBE, +0.0% in BEEF-vdW, -0.5% in r²SCAN+rVV10. The guest is counted from solid Pt, and the atom that it replaces from solid Mo, which needn't be in equilibrium with this compound.", "search": "One Mo atom was replaced in each of 3 of its planes. At each site, PET-MAD relaxed 32 starts up to 1.5 Å off the site, and DFT the lowest one or two that stayed within 2.4 Å of it and left the other atoms on theirs. Any structure in which whole planes of the film had slid was set aside, even if lower, since these values are for the unfaulted film. The guest may be lower between the atoms, on top of the face, or where a neighbour has filled the site, none of which is sought here, and nor is any barrier.", "known_errors": ["Our check against measurements, mostly quoted ones, had only lone atoms in pure metals, with no halogen and only two on a lattice site. It added the interstitials' zero-point energies. For the deepest H's energy against the enthalpy of solution in the bulk, in 14 cases (H), rev-vdW-DF2 was off by a mean 0.11 eV (24% of their mean size), and by 21% in the changes between them, which met our mark. The first figure is 42% in RPBE, 52% in BEEF-vdW and 23% in r²SCAN+rVV10. For the face's state against the deepest, beside the enthalpy of segregation, in 15 cases (C, S, Si and H), rev-vdW-DF2 was off by a mean 0.29 eV (23% of their mean size), and by 56% in the changes between them, which missed our mark. The first figure is 25% in RPBE, 25% in BEEF-vdW and 30% in r²SCAN+rVV10. Those on a lattice site were off by 0.70 eV (50%) and 0.75 eV (79%), against measurements that we had marked beforehand as weak.", "In random samples, the differences between a case's states and tops moved by a mean 0.01 eV (1% of their mean size) and at most 0.10 eV, in 174 cases, with two more k-points each way in rev-vdW-DF2. Lone atoms' formation energies then moved by a mean 0.01 eV (1% of their mean size) and at most 0.14 eV, in 171 cases. The Bader charges' grid wasn't tested.", "Our DFT code, a second code with its own datasets, differed on the energies between states and tops by a mean 0.02 eV (1% of their mean size) and at most 0.14 eV, in 122 cases, and in r²SCAN+rVV10 by a mean 0.02 eV (1% of their mean size) and at most 0.15 eV, in 122 cases. It didn't repeat the formation energies.", "On lattice sites, a larger slab moved those differences in rev-vdW-DF2 by a mean 0.11 eV (13% of their mean size) and at most 0.53 eV, in 18 cases, and the formation energies by a mean 0.09 eV (5% of their mean size) and at most 0.59 eV, in 20 cases.", "Between the atoms, a larger slab moved those differences in rev-vdW-DF2 by a mean 0.08 eV (4% of their mean size) and at most 0.37 eV, in 9 cases, and the formation energies by a mean 0.05 eV (4% of their mean size) and at most 0.20 eV, in 9 cases.", "With three times the starts, on the same potential, 1 of 119 states and 1 of 15 tops were new or over 0.05 eV lower."], "sites": [{"site_under_the_outermost_atoms_Å": 1.1, "the_guest_lies": "in the site", "formation_energy_eV": {"rev-vdW-DF2": 0.3, "RPBE": 0.37, "BEEF-vdW": 0.44, "r²SCAN+rVV10": 0.53, "range": "0.23 eV, 56% of their mean size", "signs": "agree"}, "energy_over_that_at_5.0_Å_eV": {"rev-vdW-DF2": -0.99, "RPBE": -0.95, "BEEF-vdW": -0.99, "r²SCAN+rVV10": -1.04, "range": "0.09 eV, 9% of their mean size", "signs": "agree"}, "in_rev-vdW-DF2": {"move_off_the_site_Å": 0.2, "height_over_the_clean_face's_outermost_atoms_Å": -1.33, "nearest_neighbours_Å": {"Si": [2.51, 2.55, 2.59, 2.6, 2.6, 2.67, 2.67, 2.71, 2.88], "Mo": [3.06]}, "bader_charge_e": -1.29, "largest_move_of_a_film_atom_Å": 0.38, "it_and_its_neighbours_Å": "Pt 0.00 0.00 -1.33; Si 0.00 -0.05 -3.84; Si 0.00 2.30 -2.43; Si -2.32 1.12 -1.61; Si 2.33 1.12 -1.61; Si 0.00 -2.35 -2.45; Si -2.21 -1.18 -0.42; Si 2.22 -1.18 -0.42; Si -0.01 2.16 0.32; Si 0.02 -2.39 0.28; Mo 2.26 -1.16 -3.05"}}, {"site_under_the_outermost_atoms_Å": 3.1, "the_guest_lies": "in the site", "formation_energy_eV": {"rev-vdW-DF2": 0.91, "RPBE": 0.92, "BEEF-vdW": 1.04, "r²SCAN+rVV10": 1.13, "range": "0.22 eV, 22% of their mean size", "signs": "agree"}, "energy_over_that_at_5.0_Å_eV": {"rev-vdW-DF2": -0.38, "RPBE": -0.4, "BEEF-vdW": -0.39, "r²SCAN+rVV10": -0.44, "range": "0.06 eV, 15% of their mean size", "signs": "agree"}, "in_rev-vdW-DF2": {"move_off_the_site_Å": 0.12, "height_over_the_clean_face's_outermost_atoms_Å": -3.19, "nearest_neighbours_Å": {"Si": [2.58, 2.59, 2.6, 2.62, 2.64, 2.64, 2.72, 2.74, 2.99, 3.02], "Mo": [3.11, 3.12]}, "bader_charge_e": -1.17, "largest_move_of_a_film_atom_Å": 0.29, "it_and_its_neighbours_Å": "Pt 0.00 0.00 -3.19; Si -0.01 -0.02 -5.76; Si -0.01 -0.04 -0.60; Si -0.01 -2.31 -4.38; Si -0.01 2.33 -4.38; Si 2.31 1.14 -3.72; Si -2.32 1.14 -3.71; Si 2.33 -1.20 -2.43; Si -2.35 -1.20 -2.43; Si -0.01 2.39 -1.39; Si -0.01 -2.38 -1.33; Mo 2.25 -1.13 -5.01; Mo -2.27 -1.13 -5.01"}}, {"site_under_the_outermost_atoms_Å": 5.0, "the_guest_lies": "in the site", "formation_energy_eV": {"rev-vdW-DF2": 1.29, "RPBE": 1.32, "BEEF-vdW": 1.43, "r²SCAN+rVV10": 1.57, "range": "0.28 eV, 20% of their mean size", "signs": "agree"}, "in_rev-vdW-DF2": {"move_off_the_site_Å": 0.03, "height_over_the_clean_face's_outermost_atoms_Å": -5.01, "nearest_neighbours_Å": {"Si": [2.63, 2.69, 2.69, 2.7, 2.7, 2.7, 2.71, 2.72, 2.72, 2.72], "Mo": [3.14, 3.15, 3.17, 3.17]}, "bader_charge_e": -1.11, "largest_move_of_a_film_atom_Å": 0.27, "it_and_its_neighbours_Å": "Pt 0.00 0.00 -5.01; Si 0.00 0.00 -7.64; Si 0.00 2.31 -3.64; Si -2.34 1.15 -5.69; Si 2.35 1.14 -5.69; Si -2.33 -1.15 -4.30; Si 2.34 -1.15 -4.30; Si 0.00 -2.34 -3.64; Si 0.00 -0.03 -2.30; Si 0.00 -2.33 -6.41; Si 0.00 2.34 -6.40; Mo -2.24 1.09 -3.09; Mo 2.24 1.09 -3.09; Mo -2.25 -1.12 -6.94; Mo 2.25 -1.12 -6.95"}}], "run_times": ["rev-vdW-DF2 single points on a crystal at several volumes in VASP, 3 runs (1 to 3 atoms): 353 to 444 s each on 16 vCPUs (AMD EPYC, Intel Xeon).", "RPBE single points on a crystal at several volumes in VASP, 3 runs (1 to 3 atoms): 21 to 72 s each on 16 vCPUs (AMD EPYC).", "BEEF-vdW single points on a crystal at several volumes in VASP, 3 runs (1 to 3 atoms): 420 to 467 s each on 16 vCPUs (AMD EPYC).", "r²SCAN+rVV10 single points on a crystal at several volumes in VASP, 3 runs (1 to 3 atoms): 94 to 568 s each on 16 vCPUs (AMD EPYC).", "a search with the learned potential PET-MAD, 4 runs (68 atoms): 61 to 100 s each on 16 vCPUs (AMD EPYC).", "rev-vdW-DF2 relaxation of a slab in VASP, with the learned potential PET-MAD choosing the steps, 6 runs (68 atoms): 452 to 1,175 s each on 16 vCPUs (AMD EPYC, Intel Xeon).", "rev-vdW-DF2 single point on a slab in VASP, with Bader's charges by critic2, 4 runs (68 atoms): 472 to 613 s each on 16 vCPUs (AMD EPYC, Intel Xeon).", "RPBE, BEEF-vdW and r²SCAN+rVV10 single points on a slab in VASP, 4 runs (68 atoms): 2,379 to 3,931 s each on 16 vCPUs (AMD EPYC, Intel Xeon).", "rev-vdW-DF2 test for spin in VASP, 4 runs (68 atoms): 808 to 1,447 s each on 16 vCPUs (AMD EPYC, Intel Xeon)."]}